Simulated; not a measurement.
{"property": "migration barrier of a dopant or an impurity", "host": "ZrO2", "host_structure": "tetragonal", "guest": "Si", "defect": "interstitial Si", "charge": 4, "unpaired_electrons": 0, "choice_of_charge": "A rough first look in r²SCAN tried the charges +4, +2 and 0. This one was taken as the lowest of those over part of the gap. It needn't be the stable one at a given Fermi level.", "definition": "The highest point of the lowest path that was found on which the guest can travel without end in at least one direction, counted from the defect's lowest form (a form is a relaxed local minimum), at a fixed charge and spin. As for diffusion in equilibrium, the path needn't pass through that form, though a guest that starts there has to get out of it first. The guest may take a host atom's site while that atom stays beside it (within 3.3 Å for the lowest form, unless the path has a lower one, and about 4.7 Å on the way, or 0.3 Å more in the larger cell). It leaves out the energy to form the defect, and any trapping at others.", "method": "Plane-wave PAW DFT in our DFT code, on the host's r²SCAN lattice, with the supercell fixed and all atoms free. Forms were relaxed from many starts and joined by climbing-image elastic bands, in r²SCAN at 420 eV, in 96 sites with one mean-value k-point. The search then went on from its low forms and hops in 216 sites with the Γ point. In all it took 167 relaxations and 126 bands in r²SCAN. r²SCAN's barrier is from single points on the deciding structures, at 520 eV with one mean-value k-point. HSE06's adds to each of those the change from r²SCAN to HSE06 in the 96-site cell, where both relaxed the forms and the bands. HSE06 had no search of its own. The barrier has no spin polarisation. Single points at 420 eV, with the searches' k-points, then tested the lowest form and the highest saddle against r²SCAN's triplet and, if that lay under 2.5 eV above, against a start with opposite spins. Warnings about magnetism can come from those. A charged cell has a uniform background, and no correction, which would nearly cancel in a barrier. There is no zero-point, thermal, spin–orbit or added dispersion term.", "known_errors": "Against measured barriers of interstitials, r²SCAN missed 13 in covalent semiconductors, mostly silicon, by 0.11 eV on average (at worst 0.75 too low); 5 of H, Li and He in TiO₂, SnO₂ and In₂O₃ by 0.42 eV on average (at worst 1.15 too low); and 10 loosely measured ones, most in nitrides, by 0.43 eV on average (at worst 1.15 too low). HSE06 did about as well. None was of a halogen or in HfO₂, ZrO₂ or Al₂O₃, and a measured barrier can include trapping or be along a harder direction. The search can miss a lower form or path. A second one, with other random starts and twice the effort, moved 3 of 97 barriers by over 0.1 eV. VASP, on the same structures, came within 0.02 eV of 18 r²SCAN barriers of closed-shell defects in hosts with a gap, on average, and 0.11 at worst.", "doubts": ["Some of these results are doubtful; see the notes after them."], "migration_barrier_eV": {"r2SCAN": 2.45, "HSE06": null}, "r2SCAN_barrier_is_for_travel": "in all three dimensions", "why_null": {"HSE06": "In the smaller cell the highest point of its hop was an end that had to be held in place, so HSE06's change wasn't taken at a saddle."}, "directions": {"about": "These are r²SCAN's as relaxed, and those by extent count from form A. Directions and planes are in the conventional cell, and stand for their equivalents, which together may span more dimensions than one path does. All but the lowest had a lighter search, and so are upper bounds.", "r2SCAN_barriers_by_extent_of_travel_eV": {"in all three dimensions": 2.45}}, "path": {"about": "Structures and energies here are r²SCAN's as relaxed, before the final single points, and energies count from form A. A letter stands for all of a form's copies by symmetry, and a hop may be taken either way. Up to five of the lowest forms are listed, with those on the path. Other atoms than those named may lie well off their sites.", "forms": {"A": {"r2SCAN_energy_eV": 0.0, "is": "Si between the sites. Nearest to the guest are 6 O at 1.75 to 1.82 Å."}, "B": {"r2SCAN_energy_eV": 0.06, "is": "Si between the sites. Nearest to the guest are 4 O at 1.63 Å."}, "C": {"r2SCAN_energy_eV": 1.45, "is": "Si between the sites, with a displaced Zr atom 2.6 Å from it. Nearest to the guest are 4 O at 1.59 to 1.64 Å."}, "D": {"r2SCAN_energy_eV": 1.51, "is": "Si between the sites, with a displaced Zr atom 2.8 Å from it. Nearest to the guest are 5 O at 1.64 to 1.80 Å."}, "E": {"r2SCAN_energy_eV": 1.8, "is": "Si between the sites. Nearest to the guest are 5 O at 1.65 to 1.80 Å."}, "F": {"r2SCAN_energy_eV": 1.81, "is": "Si between the sites. Nearest to the guest are 5 O at 1.65 to 1.80 Å."}, "G": {"r2SCAN_energy_eV": 1.96, "is": "Si between the sites. Nearest to the guest are 5 O at 1.66 to 1.81 Å."}}, "hops": [{"hop": 1, "between": ["A", "E"], "largest_moves": "O by 1.0 Å, Si by 1.0 Å and O by 0.9 Å", "r2SCAN_energies_along_it_eV": [0.0, 0.18, 0.48, 0.84, 1.1, 1.49, 1.65, 1.9, 1.8]}, {"hop": 2, "between": ["E", "F"], "largest_moves": "O by 0.5 Å", "r2SCAN_energies_along_it_eV": [1.8, 1.8, 1.8, 1.81, 1.81, 1.81]}, {"hop": 3, "between": ["F", "G"], "largest_moves": "O by 1.1 Å", "r2SCAN_energies_along_it_eV": [1.81, 1.8, 1.85, 2.24, 1.97, 1.96]}, {"hop": 4, "between": ["G", "G"], "largest_moves": "Si by 1.3 Å", "r2SCAN_energies_along_it_eV": [1.96, 1.98, 2.13, 2.23, 2.45, 2.45, 2.17, 2.11, 1.98, 1.96], "is_the_highest": true}], "a_sequence_of_hops_that_repeats": [1, 2, 3, 4, 3, 2, 1], "at_the_highest_saddle": "Nearest to the guest are 5 O at 1.70 to 1.76 Å."}, "r2SCAN_as_relaxed_by_sites_in_the_supercell_eV": {"96": 2.73, "216": 2.45}, "structures": {"about": "The cells are the host's r²SCAN ones. The atoms are those within 4.5 Å of the guest, in Å from it, as r²SCAN relaxed them. The saddle needn't lie beside the lowest form.", "space_group": "P4_2/nmc (137)", "conventional_cell_ang": [[3.601, 0.0, 0.0], [0.0, 3.601, 0.0], [0.0, 0.0, 5.227]], "supercell_ang": [[10.803, 0.0, 10.454], [0.0, 10.803, 10.454], [-10.803, 0.0, 10.454]], "lowest_form": ["Si 0.00 0.00 0.00", "O 0.00 -1.74 0.19", "O 0.00 1.74 0.19", "O -1.27 0.00 -1.25", "O 1.27 0.00 -1.25", "O -1.39 0.00 1.17", "O 1.39 0.00 1.17", "Zr 0.00 0.00 2.71", "Zr -1.87 2.05 -0.73", "Zr -1.87 -2.05 -0.73", "Zr 1.87 2.05 -0.74", "Zr 1.87 -2.05 -0.74", "O 0.00 -1.95 -2.32", "O 0.00 1.95 -2.32", "Zr 0.00 0.00 -3.22", "O 0.00 1.97 3.14", "O 0.00 -1.97 3.14", "O 3.53 1.68 0.39", "O 3.52 -1.68 0.39", "O -3.53 -1.68 0.39", "O -3.53 1.68 0.39", "Zr 3.52 0.00 1.98", "Zr -3.52 0.00 1.98", "O -1.77 3.58 0.89", "O -1.77 -3.58 0.89", "O 1.76 3.58 0.89", "O 1.76 -3.58 0.89", "O -1.80 0.00 3.76", "O 1.80 0.00 3.76", "Zr 0.00 3.71 2.01", "Zr 0.00 -3.71 2.01", "O -3.36 1.75 -2.25", "O -3.36 -1.75 -2.25", "O 3.36 1.75 -2.25", "O 3.36 -1.75 -2.25"], "highest_saddle": ["Si 0.00 0.00 0.00", "O -1.48 -0.44 -0.72", "O 1.36 0.75 0.73", "O 0.79 0.20 -1.52", "O 0.47 -1.65 0.34", "O -0.89 0.09 1.52", "O -0.54 2.10 -0.36", "Zr 0.83 -0.77 2.31", "Zr -0.95 1.16 -2.18", "Zr -1.11 -2.48 -1.38", "Zr 2.78 0.95 -1.16", "Zr -2.88 -0.61 1.16", "Zr 0.92 2.76 1.33", "O 3.13 -0.88 -0.33", "O -1.11 -0.88 -3.10", "O -3.23 1.21 0.31", "O 0.97 1.21 3.13", "O 0.77 -2.51 -2.36", "O -2.73 -2.49 0.20", "O -0.91 2.83 2.38", "O 2.62 2.81 -0.20", "O 2.83 -0.82 2.50", "Zr 2.62 -2.50 -1.40", "O 2.66 -0.73 -2.89", "O -2.93 1.15 -2.50", "O 0.90 -2.72 2.92", "Zr 0.83 -0.91 -3.90", "O 0.39 1.12 -3.92", "O -0.54 -0.77 3.99", "O -2.78 1.04 2.89", "Zr -2.75 2.82 1.41", "Zr -0.98 1.26 3.94", "O -0.80 -4.20 -0.21", "O -1.04 3.07 -2.93"]}, "notes_on_the_results": {"doubts": ["The lowest form's or the saddle's largest moves, in the smaller cell and then in HSE06, add up to over 0.8 Å, so HSE06's value is less sure."]}, "warnings_in_any_run_including_those_set_aside": {"cutoff_below_recommended": "The cutoff of 420 eV is below the recommended 500 eV.", "lost_moment": "An atom or the cell lost its initial magnetic moment.", "barrier_in_doubt": "The path is highest at an end point, so it has no barrier, to the accuracy of force_tolerance.", "neb_end_point": "The last end point has a residual force of 0.147 eV/Å, so the barrier from this end point is underestimated.", "changed_orbitals": "An atom's p, d or f electrons moved to other orbitals or atoms between two SCF runs."}, "run_times": ["a first look at one charge, with several r²SCAN relaxations side by side, in our DFT code (97 atoms): 401 s on 16 vCPUs (AMD EPYC).", "a stretch of the search, which is many r²SCAN relaxations and elastic bands, in our DFT code, 4 runs (97 to 217 atoms): 5,576 to 6,546 s each on 16 vCPUs (AMD EPYC).", "r²SCAN single point, in our DFT code, 2 runs (97 atoms): 22 to 24 s each on 16 vCPUs (AMD EPYC).", "r²SCAN single point, at the higher cutoff and on the finer mesh, in our DFT code, 4 runs (217 atoms): 41 to 70 s each on 16 vCPUs (AMD EPYC).", "relaxations in r²SCAN and then in HSE06, in our DFT code, 2 runs (97 atoms): 92 to 98 s each on 16 vCPUs (AMD EPYC).", "elastic bands in r²SCAN and then in HSE06, with their ends' relaxations, in our DFT code, 2 runs (97 atoms): 848 to 1,012 s each on 16 vCPUs (AMD EPYC).", "HSE06 single point, in our DFT code (97 atoms): 63 s on 16 vCPUs (AMD EPYC).", "r²SCAN single points that test a closed shell against spin-polarised states, in our DFT code, 3 runs (97 to 217 atoms): 60 to 175 s each on 16 vCPUs (AMD EPYC)."]}